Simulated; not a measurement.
{"formula": "MgRhF5", "space_group": "C2/c", "property": "dielectric response", "method": {"name": "r²SCAN perturbation theory, at 0 K", "program": "dft"}, "notes": ["The indices and the reflectance, at normal incidence, hold well below the gap and above the vibrations, and the polarisability is by Clausius and Mossotti's relation. A single permittivity is a mean over directions, and the single index and the reflectance follow from the mean electronic permittivity. The principal indices are listed lowest first, and the birefringence is their spread.", "Tensors have x along a and y in the plane of a and b, and a Born tensor is that of the atom at its site's listed position, with a row for each direction of the field. An element's sites are numbered in the structure's order.", "The listed frequencies are harmonic, at Γ and transverse, with each degenerate set given once, and a negative one is imaginary. Stability away from Γ wasn't calculated.", "The remaining notes are on the crystal's structure and ground state.", "In our tests on compounds of Rh, Ir, Pd, Pt or Au with oxygen or a halogen, the gap in r²SCAN was typically 30 to 50% narrower than HSE06's, which may itself be too wide."], "caution": "Some of these results are doubtful; see the notes after them.", "structure": {"cell": {"a": 5.179, "b": 10.076, "c": 7.27, "beta": 108.71}, "sites": [["Mg", "4e", 0, 0.272, 0.25], ["Rh", "4a", 0, 0, 0], ["F", "4e", 0, 0.9174, 0.25], ["F", "8f", 0.1988, 0.1556, 0.1398], ["F", "8f", 0.1746, 0.3868, 0.4612]], "relaxed_in": "r²SCAN", "starting_structure": "a calculated one from the Alexandria database"}, "values": {"static_permittivity": null, "electronic_permittivity": 2.76, "ionic_permittivity": null, "refractive_index": 1.66, "principal_refractive_indices": [1.524, 1.598, 1.847], "birefringence": 0.322, "reflectance_below_the_gap": 0.062, "electronic_polarisability_Å3_per_formula_unit": 7.94, "static_permittivity_tensor": null, "electronic_permittivity_tensor": [[2.4, 0, -0.28], [0, 2.55, 0], [-0.28, 0, 3.33]], "born_charges_e": [{"site": "Mg", "mean": 2.16, "tensor": [[1.75, 0, 0.35], [0, 2.58, 0], [-0.15, 0, 2.16]]}, {"site": "Rh", "mean": 2.58, "tensor": [[2.27, -0.09, -0.01], [-0.26, 2.65, 0.05], [0, -0.46, 2.82]]}, {"site": "F1", "mean": -0.96, "tensor": [[-0.56, 0, 0.55], [0, -0.43, 0], [0.59, 0, -1.88]]}, {"site": "F2", "mean": -0.92, "tensor": [[-0.61, -0.2, -0.1], [-0.09, -1.35, -0.45], [-0.02, -0.51, -0.81]]}, {"site": "F3", "mean": -0.97, "tensor": [[-1.12, -0.6, -0.35], [-0.5, -1.06, -0.27], [-0.2, -0.16, -0.73]]}], "infrared_active_frequencies_cm-1": [-20, 106, 165, 183, 192, 209, 219, 242, 261, 271, 281, 393, 405, 447, 481, 498, 520, 529, 545, 546, 559], "permittivity_that_each_adds": null, "other_optical_frequencies_cm-1": [37, 74, 120, 121, 184, 204, 233, 233, 317, 338, 400, 423, 444, 542, 547, 557, 574, 597], "highest_polar_longitudinal_frequency_cm-1": 660}, "ground_state": {"method": "r²SCAN", "program": "dft", "energy_above_hull_meV_per_atom": 117, "magnetic_order": "none"}, "notes_on_the_results": {"notes": ["The static permittivity is too unsure to count as a result. A polar vibration, at 20i cm⁻¹, is too near zero to tell whether the crystal would distort, since for such a vibration a real frequency under 26 cm⁻¹ can't be told from an imaginary one. From the electrons and the real vibrations alone, the static permittivity would be 5.28 along b, and from 3.48 to 5.26 in the plane of a and c, with a mean of 4.67. That leaves out a polar vibration that came out imaginary or at zero, so a real crystal's value may be far higher for a field along that vibration's dipole.", "The lowest optical vibration's kinetic energy is 47% F, 27% Mg and 26% Rh, and the highest one's 73% F and 27% Mg.", "By site, the lowest vibration's kinetic energy is 35% F3, 27% Mg and 26% Rh.", "The structure's symmetry forbids piezoelectricity.", "The remaining notes are on the crystal's structure and ground state.", "The crystal's relaxation moved far from the starting structure.", "Another structure of this formula, one built by analogy with a form of MgCoF₅, in space group C2/c too but with its atoms arranged differently, lies 38 meV per atom below the crystal."], "on_the_method": {"known_error": "In our tests against measurements, in r²SCAN, electronic permittivities under 5, in transition metals' compounds, were typically 10% off (4 crystals)."}}, "run_times": {"this_property": ["r²SCAN DFPT Γ-point phonons, permittivity and Born charges with their ground state (14 atoms, 96 k-points, further k-points of its own for the field's response): 81 s on 16 vCPUs (Intel Xeon)."]}}